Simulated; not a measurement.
{"formula": "ZnFeI4", "space_group": "I-4", "property": "orbital make-up of the electronic states", "method": {"name": "r²SCAN+U+rVV10 (U = 2.5 eV on Fe), with Löwdin's projections of the states", "program": "our DFT code", "known_error": "In our tests on eleven compounds of Cr to Ni, VASP's U, which acts on other orbitals than our DFT code's, gave the d states 1 to 9 points more of the valence edge, in one made the lowest empty state another band's, and moved the d states' centre up by up to 0.4 eV and the anion's p down by up to 0.6 in the five where those were compared, while another choice of orbitals often changes a share by 10 to 60% of itself."}, "notes": ["Our DFT code projects the states on free atoms' orbitals, made orthogonal by Löwdin's method, and our own script averages over energy, so counts and shares are approximate.", "A shell's centre is the mean energy of the middle 80% of its filled states, over all its element's atoms, and its marks are the means around their 10% and 90% points. Its count includes its share of the bonds, so a formally empty shell has one too.", "In our tests against measurement (in arXiv:1505.05245 and arXiv:2007.11150), r²SCAN put the d states of Zn and Cd 1.6 to 3.2 eV too high.", "Energies are from the valence-band top, and states are counted down to −12 eV, or −17 for Zn 3d and I 5p. A shell may have gaps between its marks, so its centre is a mean and needn't be a level. Weight in a distant band can pull a mark far out, and the centre too.", "The U lowers the filled states of the shell that it acts on and raises the empty ones, so these figures depend on its size.", "The shares of the highest filled and the lowest empty state are means over any states that are degenerate with them. Those within 0.3 eV can differ, since a flatter band nearby can outweigh that state.", "The rest of the states lies in shells that aren't named, such as most elements' outer s, or in no orbital, as between the atoms. Most metals' empty p shells aren't projected on, so their neighbours' counts and shares take in part of that weight.", "These states are calculated without spin–orbit coupling, which would split I 5p.", "The remaining notes are on the crystal's structure and ground state.", "In our tests on five chlorides and bromides, the gap in r²SCAN with a U was up to 1.5 eV too narrow.", "With spin–orbit coupling a gap in r²SCAN+U+rVV10 is usually too narrow, so it needn't be nearer the real one than the gap without.", "r²SCAN+U+rVV10 can choose the wrong magnetic order, or give one to a crystal that really has none."], "caution": "The crystal's structure or ground state is in some doubt; see the notes after the results.", "structure": {"cell": {"a": 6.107, "c": 11.84}, "sites": [["Zn", "2a", 0, 0, 0], ["Fe", "2c", 0, 0.5, 0.25], ["I", "8g", 0.2558, 0.2471, 0.1234]], "relaxed_in": "r²SCAN+U+rVV10 (U = 2.5 eV on Fe)", "starting_structure": "a calculated one from the Alexandria database"}, "values": {"filled_shells": {"Zn 3d": {"electrons_per_atom": 10.0, "centre_eV": -6.23, "lower_mark_eV": -6.3, "upper_mark_eV": -6.1}, "Fe 3d": {"electrons_per_atom": 6.3, "centre_eV": -3.97, "lower_mark_eV": -5.2, "upper_mark_eV": -0.8}, "I 5p": {"electrons_per_atom": 5.5, "centre_eV": -1.63, "lower_mark_eV": -3.7, "upper_mark_eV": -0.4}}, "shares_within_0.3_eV_of_the_valence_band_top_percent": {"I 5p": 82, "Fe 3d": 15, "Zn 3d": 1, "the rest": 1}, "shares_within_0.3_eV_of_the_conduction_band_bottom_percent": {"Fe 3d": 85, "I 5p": 8, "the rest": 7}, "shares_of_the_highest_filled_state_percent": {"I 5p": 92, "Fe 3d": 6, "Zn 3d": 1, "the rest": 1}, "shares_of_the_lowest_empty_state_percent": {"Fe 3d": 88, "I 5p": 5, "the rest": 6}}, "ground_state": {"method": "r²SCAN+U+rVV10", "program": "our DFT code", "energy_above_hull_meV_per_atom": 23, "magnetic_order": "antiferromagnetic"}, "notes_on_the_results": {"notes": ["The remaining notes are on the crystal's structure and ground state.", "The electrons with a U may settle in several states, and this is the lowest that a search found in this cell."]}, "run_times": {"this_property": ["Our DFT code, r²SCAN+U+rVV10 single point with density of states (12 atoms, 60 k-points, 450-point k-mesh for the density of states, spin-polarised): 3.7 min on 16 vCPUs (Intel Xeon)."]}}